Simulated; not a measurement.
{"formula": "In2W3O12", "space_group": "Pbcn", "property": "vacancy", "of": {"defect": "O vacancy", "site": ["O", "8d", 0.1402, 0.0798, 0.9039], "charge": 0}, "method": {"name": "r²SCAN supercell, relaxed in a fixed cell", "program": "dft", "known_error": "In 25 pure metals the vacancy's energy was 0.3 eV from the measured one on average and up to 1.1 eV off, and O's in twelve oxides 0.8 eV and up to 1.9; no alloy or metallic compound was checked, and of magnetic compounds only two oxides, whose O vacancies were 0.3 and 0.9 eV too high."}, "notes": ["It is in a supercell of 136 atoms that repeats every 13.8 Å.", "In the compound the chemical potential of O is at most its element's, and wherever it is lower, the vacancy costs less by as much.", "Only the neutral defect was calculated, though in a crystal with a gap a charged one may cost less.", "An element's sites are numbered in the order in which the structure lists them.", "The values leave out spin–orbit coupling.", "The remaining notes are on the crystal's structure and ground state.", "In a wide-gap oxide of Ti, V, Nb, Ta, Mo or W, the gap in r²SCAN is typically 0 to 15% below the measured edge of absorption, by our tests."], "structure": {"cell": {"a": 13.412, "b": 9.7, "c": 9.796}, "sites": [["In", "8d", 0.1191, 0.2508, 0.0362], ["W", "4c", 0, 0.5243, 0.25], ["W", "8d", 0.1453, 0.1012, 0.3791], ["O", "8d", 0.0282, 0.175, 0.4184], ["O", "8d", 0.0574, 0.3718, 0.876], ["O", "8d", 0.0924, 0.4181, 0.1742], ["O", "8d", 0.1402, 0.0798, 0.9039], ["O", "8d", 0.1736, 0.1334, 0.2049], ["O", "8d", 0.2372, 0.1749, 0.4866]], "relaxed_in": "r²SCAN", "starting_structure": "a calculated one from the Materials Project"}, "values": {"formation_energy_with_its_atom_put_in_its_element_eV": 4.79, "the_same_with_no_atom_moved_eV": 5.54, "element_as": "O₂ molecules", "change_of_net_moment_muB": 0.0}, "ground_state": {"method": "r²SCAN", "program": "dft", "energy_above_hull_meV_per_atom": 9, "magnetic_order": "none"}, "notes_on_the_results": {"notes": ["Of the sites that DFT relaxed, the cheapest is O4.", "Relaxing moves the nearest atoms: 1 W by 0.19 Å inwards; 1 In by 0.52 Å inwards. The distances that shorten by 0.4 Å or more, to under 3.6 Å, are 1 In–W from 3.76 to 3.03 Å, 1 O–O from 3.83 to 3.38 Å and 1 O–O from 3.98 to 3.54 Å.", "The crystal's gap in r²SCAN is 5.07 eV, and the vacancy leaves 2.0 electrons in it, about 1.3 eV above the valence band, and 4.0 empty states in it, about 4.7 eV above the valence band. Further empty levels lie down to about 0.1 eV under the conduction band, and further filled levels lie up to about 0.2 eV above the valence band.", "A learned potential (PET-OMat) gave DFT its first guesses, and looked for other minima only at other sites. From the undistorted crystal, DFT reached the same energy. Also relaxed: O1 from a pushed guess, 0.03 eV higher (its largest move is O's 0.66 Å, its shortest new contact is In–W at 3.05 Å and its highest filled level lies about 1.3 eV above the valence band); O1 from its first guess, 0.70 eV higher (its largest move is W's 1.94 Å, its shortest new contact is O–W at 2.02 Å and its highest filled level lies about 2.7 eV above the valence band). Further sites were relaxed only with that potential, which can't rule out O5, O3, O6 and O2."]}, "run_times": {"this_property": ["The learned potential PET-OMat, relaxations of a supercell with a vacancy (135 atoms, 6 defect positions): 9.6 min on 16 vCPUs (AMD EPYC).", "r²SCAN relaxation in a fixed cell, 6 runs (4 k-points): from 79 s (135 atoms, 6 steps) to 4.1 min (135 atoms, 17 steps) on 16 vCPUs (AMD EPYC), summing to 14 min.", "r²SCAN single point, 17 runs: from 13 s (68 atoms, 8 k-points) to 2.1 min (135 atoms, 4 k-points, spin-polarised) on 16 vCPUs (AMD EPYC), summing to 24 min.", "Together these used 13 vCPU-hours.", "Its runs, timed or not, include those on the perfect crystal, but not any shared ones behind its element's energy."]}}